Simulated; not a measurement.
{"property": "migration barrier of a dopant or an impurity", "host": "ZnSe", "host_structure": "zinc-blende", "guest": "In", "defect": "interstitial In", "charge": 3, "unpaired_electrons": 0, "choice_of_charge": "A rough first look in r²SCAN tried the charges +3 and +1. This one was taken as the lowest of those over part of the gap. It needn't be the stable one at a given Fermi level.", "definition": "The highest point of the lowest path that was found on which the guest can travel without end in at least one direction, counted from the defect's lowest form (a form is a relaxed local minimum), at a fixed charge and spin. As for diffusion in equilibrium, the path needn't pass through that form, though a guest that starts there has to get out of it first. The guest may take a host atom's site while that atom stays beside it (within 3.3 Å for the lowest form, unless the path has a lower one, and about 4.7 Å on the way, or 0.3 Å more in the larger cell). It leaves out the energy to form the defect, and any trapping at others.", "method": "Plane-wave PAW DFT in our DFT code, on the host's r²SCAN lattice, with the supercell fixed and all atoms free. Forms were relaxed from many starts and joined by climbing-image elastic bands, in r²SCAN at 420 eV, in 64 sites with 2×2×2 k-points. The search then went on from its low forms and hops in 128 sites with one mean-value k-point. In all it took 80 relaxations and 41 bands in r²SCAN. r²SCAN's barrier is from single points on the deciding structures, at 520 eV with 2×2×2 k-points. HSE06's adds to each of those the change from r²SCAN to HSE06 in the 64-site cell, where both relaxed the forms and the bands. HSE06 had no search of its own. The barrier has no spin polarisation. Single points at 420 eV, with the searches' k-points, then tested the lowest form and the highest saddle against r²SCAN's triplet and, if that lay under 2.5 eV above, against a start with opposite spins. Warnings about magnetism can come from those. A charged cell has a uniform background, and no correction, which would nearly cancel in a barrier. There is no zero-point, thermal, spin–orbit or added dispersion term.", "known_errors": "Against measured barriers of interstitials, r²SCAN missed 13 in covalent semiconductors, mostly silicon, by 0.11 eV on average (at worst 0.75 too low); 5 of H, Li and He in TiO₂, SnO₂ and In₂O₃ by 0.42 eV on average (at worst 1.15 too low); and 10 loosely measured ones, most in nitrides, by 0.43 eV on average (at worst 1.15 too low). HSE06 did about as well. None was of a halogen or in HfO₂, ZrO₂ or Al₂O₃, and a measured barrier can include trapping or be along a harder direction. The search can miss a lower form or path. A second one, with other random starts and twice the effort, moved 3 of 97 barriers by over 0.1 eV. VASP, on the same structures, came within 0.02 eV of 18 r²SCAN barriers of closed-shell defects in hosts with a gap, on average, and 0.11 at worst.", "migration_barrier_eV": {"r2SCAN": 1.7, "HSE06": 1.75}, "r2SCAN_barrier_is_for_travel": "in all three dimensions", "directions": {"about": "These are r²SCAN's as relaxed, and those by extent count from form A. Directions and planes are in the conventional cell, and stand for their equivalents, which together may span more dimensions than one path does. All but the lowest had a lighter search, and so are upper bounds.", "r2SCAN_barriers_by_extent_of_travel_eV": {"in all three dimensions": 1.68}, "if_it_never_rests_on_a_host_site": {"r2SCAN_barrier_eV": 0.61, "from_a_form_whose_r2SCAN_energy_is_eV": 1.16, "which_is": "In between the sites. Nearest to the guest are 4 Se at 2.55 Å and 6 Zn at 3.07 to 3.10 Å."}}, "path": {"about": "Structures and energies here are r²SCAN's as relaxed, before the final single points, and energies count from form A. A letter stands for all of a form's copies by symmetry, and a hop may be taken either way. Up to five of the lowest forms are listed, with those on the path. Other atoms than those named may lie well off their sites.", "forms": {"A": {"r2SCAN_energy_eV": 0.0, "is": "In on a site of Zn, with a displaced Zn atom 5.0 Å from it. Nearest to the guest are 4 Se at 2.57 to 2.59 Å."}, "B": {"r2SCAN_energy_eV": 0.22, "is": "In on a site of Zn, with a displaced Zn atom 3.2 Å from it. Nearest to the guest are 4 Se at 2.55 to 2.66 Å and 1 Zn at 3.16 Å."}, "C": {"r2SCAN_energy_eV": 1.16, "is": "In between the sites. Nearest to the guest are 4 Se at 2.55 Å and 6 Zn at 3.07 to 3.10 Å."}, "D": {"r2SCAN_energy_eV": 1.43, "is": "In between the sites. Nearest to the guest are 4 Zn at 2.77 to 2.78 Å and 6 Se at 2.82 to 2.83 Å."}}, "hops": [{"hop": 1, "between": ["A", "B"], "largest_moves": "Zn by 4.0 Å", "r2SCAN_energies_along_it_eV": [0.0, 0.22, 0.53, 0.78, 0.95, 1.07, 0.99, 0.84, 0.56, 0.35, 0.22]}, {"hop": 2, "between": ["D", "A"], "largest_moves": "Zn by 4.8 Å and In by 2.4 Å", "r2SCAN_energies_along_it_eV": [1.43, 1.51, 1.59, 1.68, 1.55, 1.23, 0.97, 0.79, 0.56, 0.19, 0.0], "is_the_highest": true}], "a_sequence_of_hops_that_repeats": [1, 2, 2, 1], "at_the_highest_saddle": "Nearest to the guest are 3 Se at 2.49 to 2.63 Å and 2 Zn at 2.92 to 3.02 Å."}, "r2SCAN_as_relaxed_by_sites_in_the_supercell_eV": {"64": 1.45, "128": 1.68, "64, for the larger cell's form and saddle": 1.65}, "structures": {"about": "The cells are the host's r²SCAN ones. The atoms are those within 4.5 Å of the guest, in Å from it, as r²SCAN relaxed them. The saddle needn't lie beside the lowest form.", "space_group": "F-43m (216)", "conventional_cell_ang": [[5.666, 0.0, 0.0], [0.0, 5.666, 0.0], [0.0, 0.0, 5.666]], "supercell_ang": [[0.0, 11.332, 11.332], [11.332, 0.0, 11.332], [11.332, 11.332, 0.0]], "lowest_form": ["In 0.00 0.00 0.00", "Se -1.48 -1.49 1.49", "Se -1.50 1.49 -1.49", "Se 1.50 -1.50 -1.48", "Se 1.50 1.48 1.50", "Zn -2.86 0.05 2.87", "Zn -2.86 -2.87 -0.05", "Zn 0.06 -2.87 2.87", "Zn 2.90 2.89 0.10", "Zn 2.90 -0.10 -2.89", "Zn -0.09 2.89 -2.89", "Zn -2.89 2.91 0.02", "Zn -2.89 -0.02 -2.91", "Zn -0.01 2.90 2.90", "Zn -0.01 -2.90 -2.90", "Zn 2.91 -0.02 2.90", "Zn 2.91 -2.90 0.02"], "highest_saddle": ["In 0.00 0.00 0.00", "Se -0.66 -2.28 0.74", "Se -0.40 0.94 -2.42", "Se 2.43 0.90 0.43", "Zn 2.05 0.29 -2.05", "Zn -2.05 -0.64 2.12", "Zn -1.94 2.48 -0.90", "Zn 0.95 2.45 1.98", "Se -3.18 0.83 0.46", "Se -0.40 0.83 3.25", "Se -0.40 3.76 0.46", "Se 2.45 -2.02 -2.40", "Zn -1.94 -3.53 -1.04", "Zn 1.12 -3.53 2.00", "Zn -1.89 -0.65 -3.87", "Zn 3.90 -0.65 1.93", "Se -3.25 -1.98 -2.37"]}, "warnings_in_any_run_including_those_set_aside": {"cutoff_below_recommended": "The cutoff of 420 eV is below the recommended 500 eV.", "neb_end_point": "The last end point has a residual force of 0.058 eV/Å, so the barrier from this end point is underestimated.", "lost_moment": "An atom or the cell lost its initial magnetic moment."}, "run_times": ["a first look at one charge, with several r²SCAN relaxations side by side, in our DFT code (65 atoms): 693 s on 16 vCPUs (AMD EPYC).", "a stretch of the search, which is many r²SCAN relaxations and elastic bands, in our DFT code, 5 runs (65 to 129 atoms): 2,291 to 6,531 s each on 16 vCPUs (AMD EPYC).", "r²SCAN single point, in our DFT code, 2 runs (65 atoms): 62 to 74 s each on 16 vCPUs (AMD EPYC).", "r²SCAN single point, at the higher cutoff and on the finer mesh, in our DFT code, 3 runs (129 atoms): 223 to 228 s each on 16 vCPUs (AMD EPYC).", "relaxations in r²SCAN and then in HSE06, in our DFT code (65 atoms): 317 s on 16 vCPUs (AMD EPYC).", "elastic bands in r²SCAN and then in HSE06, with their ends' relaxations, in our DFT code, 2 runs (65 atoms): 1,396 to 2,177 s each on 16 vCPUs (AMD EPYC).", "HSE06 single point, in our DFT code (65 atoms): 316 s on 16 vCPUs (AMD EPYC).", "r²SCAN single points that test a closed shell against spin-polarised states, in our DFT code (129 atoms): 399 s on 16 vCPUs (AMD EPYC).", "r²SCAN and HSE06 single points that test a closed shell against spin-polarised states, in our DFT code, 2 runs (65 atoms): 1,207 to 1,226 s each on 16 vCPUs (AMD EPYC)."]}